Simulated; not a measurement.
{"formula": "Sc4Cu2Ga5", "space_group": "P2/m", "property": "relaxed structure and formation energy", "method": {"name": "r²SCAN", "program": "dft", "known_error": "On alloys and other crystals with few anions or none in our tests, it missed measured formation enthalpies by 0.05 eV per atom and volumes by 1.5% on average. Its competing phases and elements may have used any of our builds. Put on one zero, their energies agreed within 0.13 meV per atom in nine of ten, but about one magnetic run in fifty ended in another state."}, "notes": ["A learned potential took the relaxation's first steps, and DFT finished it. No distortion of lower symmetry was looked for, except any that an order of spins or orbitals brings, so the crystal may be unstable against one.", "The hull is built from a list of measured and predicted phases of these elements, in the same method. Most of those were relaxed by a learned potential and then loosely by DFT, which in a few left the potential's cell as it was.", "In our tests the cohesive energies of 22 transition metals missed by 0.4 eV per atom on average, and a compound carries its elements' errors in proportion.", "The states at the Fermi level are averaged over about 0.1 eV.", "A label such as Sc1 counts that element's sites, in the structure's order.", "The formation energy is relative to hcp Sc (ferromagnetic in r²SCAN, unlike the real metal; the moments lower that metal by about 40 meV per Sc atom), fcc Cu and α-Ga.", "Our list of phases has no other structure of this formula, so none was compared."], "structure": {"cell": {"a": 6.783, "b": 3.222, "c": 8.818, "beta": 94.43}, "sites": [["Sc", "2m", 0.2388, 0, 0.5594], ["Sc", "2m", 0.3277, 0, 0.1211], ["Cu", "2n", 0.4367, 0.5, 0.3659], ["Ga", "1b", 0, 0.5, 0], ["Ga", "2n", 0.062, 0.5, 0.3033], ["Ga", "2n", 0.3157, 0.5, 0.8374]], "relaxed_in": "r²SCAN", "before_relaxation": {"source": "a calculated one from the Alexandria database", "space_group": "P2/m", "cell": {"a": 6.859, "b": 3.212, "c": 8.94, "beta": 94.34}, "sites": [["Sc", "2m", 0.2361, 0, 0.5595], ["Sc", "2m", 0.328, 0, 0.1192], ["Cu", "2n", 0.4374, 0.5, 0.3661], ["Ga", "1b", 0, 0.5, 0], ["Ga", "2n", 0.0632, 0.5, 0.303], ["Ga", "2n", 0.3151, 0.5, 0.8365]]}}, "values": {"formation_energy_eV_per_atom": -0.499, "energy_above_hull_meV_per_atom": 121, "cohesive_energy_eV_per_atom": 3.96, "band_gap_eV": 0.0, "states_at_fermi_level_per_eV_per_atom": 0.64, "unenhanced_sommerfeld_coefficient_mJ_per_K2_per_mol_of_atoms": 1.51, "density_g_per_cm3": 5.67, "volume_Å3_per_atom": 17.47, "magnetic_order": "none", "dimensions_of_bonding": 3, "is_polar": false, "nearest_neighbours_Å": {"Cu–Cu": 2.45, "Cu–Ga": 2.55, "Ga–Ga": 2.67, "Sc–Cu": 2.75}, "neighbours": {"Sc1": "4 Cu at 2.77 Å, 6 Ga (2 at 2.93 and 4 at 2.95 Å) and 3 Sc (2 at 3.22 and 1 at 3.33 Å)", "Sc2": "2 Cu at 2.75 Å, 8 Ga at 2.88 to 2.98 Å and 3 Sc (2 at 3.22 and 1 at 3.29 Å)", "Cu": "1 Cu at 2.45 Å, 2 Ga at 2.55 and 2.56 Å and 6 Sc (2 at 2.75 and 4 at 2.77 Å)", "Ga1": "6 Ga (4 at 2.67 and 2 at 3.22 Å) and 4 Sc at 2.88 Å", "Ga2": "1 Cu at 2.56 Å, 4 Ga (1 at 2.67, 1 at 2.76 and 2 at 3.22 Å) and 6 Sc (2 at 2.93, 2 at 2.95 and 2 at 2.98 Å)", "Ga3": "1 Cu at 2.55 Å, 4 Ga (1 at 2.67, 1 at 2.76 and 2 at 3.22 Å) and 6 Sc (2 at 2.91, 2 at 2.95 and 2 at 2.97 Å)"}, "lowest_mixture_of_other_formulas": [{"formula": "Sc2CuGa3", "space_group": "P3m1", "share_of_atoms": 0.545, "formation_energy_eV_per_atom": -0.629, "structure_is_by_analogy": true}, {"formula": "ScCuGa", "space_group": "Imm2", "share_of_atoms": 0.273, "formation_energy_eV_per_atom": -0.561, "structure_is_from": "Alexandria"}, {"formula": "ScGa", "space_group": "Cmcm", "share_of_atoms": 0.182, "formation_energy_eV_per_atom": -0.683, "structure_is_from": "the Materials Project"}], "energy_above_that_mixture_meV_per_atom": 121}, "notes_on_the_results": {"notes": ["No lower state came from starting with parallel or opposed spins."]}, "run_times": {"relaxation_and_ground_state": ["The learned potential PET-MAD, first guess at the structure, which DFT may not use (11 atoms): 12 s on 4 vCPUs (Intel Xeon).", "r²SCAN single point, 3 runs (11 atoms): from 9 s (168 k-points, light settings) to 20 s (48 k-points, spin-polarised) on 4 vCPUs (Intel Xeon), summing to 38 s.", "r²SCAN single point, 9 runs: from 5 s (11 atoms, 168 k-points, spin-polarised, light settings) to 21 s (22 atoms, 90 k-points, spin-polarised, light settings) on 16 vCPUs, summing to 2.0 min.", "r²SCAN relaxation (11 atoms, 192 k-points, 5 steps): 13 s on 16 vCPUs (Intel Xeon).", "r²SCAN single point with band energies (11 atoms, 240 k-points, bands at 324 k-points): 8 s on 16 vCPUs (AMD EPYC).", "Together these used 40 vCPU-minutes."]}}